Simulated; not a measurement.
{"formula": "AgAlTe2", "space_group": "I-42d", "property": "relaxed structure and ground state", "method": {"name": "OFR2", "program": "VASP 6.6.1", "in_general": "The crystal is relaxed with density functional theory in VASP, a plane-wave PAW code, using OFR2, a meta-GGA functional that takes the density's Laplacian in place of the orbitals' kinetic energy, with spin. DFT starts from a learned potential's guess (PET-MAD or PET-OMat) where that lies near the starting structure, and from the starting structure too where the guess goes far. A few collinear magnetic orders are tried wherever a moment survives, and the relaxation keeps the starting symmetry unless such an order lowers it. All this is at 0 K, for perfectly ordered crystals, without zero-point energy, spin–orbit coupling, a Hubbard U or long-range dispersion forces. VASP gives the energies, forces and stresses, and our own optimiser moves the atoms and the cell, with the stress corrected for the finite cutoff. In our tests 14 of 17 magnets with up to four atoms gave a result, for 4 to 38 core-hours each, and most larger ones hadn't after three hours on 16 CPUs. Its stress missed its energy's slope by enough to move the volumes of elemental H, Mn and Fe by 4 to 5%, and its forces on Zr were noisy by up to 0.08 eV/Å. Two elements that it doesn't take here converged in it to energies that seem too low by over 0.1 eV per atom, and a compound could do the same.", "caveats": ["Spin–orbit coupling, which is left out, may narrow this gap. In our tests on 257 tellurides, pooled over methods from PBE and r²SCAN to hybrids and G₀W₀, it took 0.2 eV off the gap in the median, and up to 0.6.", "In our tests this functional took one or more elements, which it isn't run on, to energies that seem too low by over 0.1 eV per atom. A compound could do the same."]}, "values": {"volume_Å3_per_atom": 29.93, "density_g_per_cm3": 5.41, "formation_energy_eV_per_atom": -0.373, "band_gap_eV": 1.4, "least_direct_gap_eV": 1.4, "magnetic_order": "none"}, "structure": {"cell": {"a": 6.307, "c": 12.038}, "sites": [["Ag", "4a", 0, 0, 0], ["Al", "4b", 0, 0, 0.5], ["Te", "8d", 0.2682, 0.25, 0.125]], "relaxed_in": "OFR2", "starting_structure": "a measured one from the Crystallography Open Database", "before_relaxation": {"space_group": "I-42d", "cell": {"a": 6.296, "c": 11.83}, "sites": [["Ag", "4a", 0, 0, 0], ["Al", "4b", 0, 0, 0.5], ["Te", "8d", 0.26, 0.25, 0.125]]}}, "measured": ["Measured at an unlisted temperature: a = 6.296 Å and c = 11.830 Å (Hahn et al., Zeitschrift für anorganische und allgemeine Chemie, 1953; COD 1509169). The relaxed volume is 2.1% larger. In the measured cell, the relaxed fractional coordinates put every atom within 0.06 Å of its measured place."], "notes_on_the_results": {"notes": ["Relaxed AgAlTe₂: space group I-42d, 8 atoms in the primitive cell, 29.93 Å³ per atom, 5.41 g/cm³", "Neighbours: Ag has 4 Te at 2.76 Å [AgTe₄ tetrahedron, angles 107 to 114°]. Al has 4 Te at 2.62 Å [AlTe₄ tetrahedron]. Te has 2 Al at 2.62 Å and 2 Ag at 2.76 Å.", "Formation energy: −0.373 eV per atom, from fcc Ag (space group Fm-3m), fcc Al (space group Fm-3m) and trigonal Te (space group P3_121).", "Magnetism: no moments survive from a start with parallel spins.", "Band gap (OFR2): 1.40 eV, direct, at Γ. Spin–orbit coupling, which is left out, may narrow this gap. In our tests on 257 tellurides, pooled over methods from PBE and r²SCAN to hybrids and G₀W₀, it took 0.2 eV off the gap in the median, and up to 0.6."]}, "run_times": {"this_calculation": ["VASP, OFR2 single point, 2 runs (8 atoms): 2.2 min (3×3×3 k-mesh, spin-polarised, light settings) and 6.5 min (5×5×5 k-mesh) on 4 vCPUs (AMD EPYC).", "The learned potential PET-OMat, finite-difference Hessian to precondition DFT's relaxation (8 atoms): 12 s on 4 vCPUs (AMD EPYC).", "VASP, OFR2 relaxation (8 atoms, 3×3×3 k-mesh, 3 steps): 4.7 min on 16 vCPUs (AMD EPYC).", "VASP, OFR2 single point with band energies (8 atoms, 36 k-points, bands at 52 k-points): 6.8 min on 4 vCPUs (AMD EPYC).", "Together these used 2.3 vCPU-hours."]}}